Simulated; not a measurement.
{"formula": "La3Mg2Pt3In", "space_group": "Amm2", "property": "relaxed structure and formation energy", "method": {"name": "r²SCAN", "program": "our DFT code", "known_error": "On alloys and other crystals with few anions or none in our tests, it missed measured formation enthalpies by 0.05 eV per atom and volumes by 1.5% on average. Its competing phases and elements may have used any of our builds. Put on one zero, their energies agreed within 0.13 meV per atom in nine of ten, but about one magnetic run in fifty ended in another state."}, "notes": ["A learned potential took the relaxation's first steps, and DFT finished it. No distortion of lower symmetry was looked for, except any that an order of spins or orbitals brings, so the crystal may be unstable against one.", "The values with spin–orbit coupling rest on a further run, with no atom moved. All the others leave it out. In our tests on six compounds, our DFT code and VASP differed by 0.01 eV per atom on average in the coupling's effect on the formation energy.", "The hull is built from a list of measured and predicted phases of these elements, in the same method. Most of those were relaxed by a learned potential and then loosely by DFT, which in a few left the potential's cell as it was.", "In our tests the cohesive energies of 22 transition metals missed by 0.4 eV per atom on average, and a compound carries its elements' errors in proportion.", "The states at the Fermi level are averaged over about 0.1 eV.", "A label such as La1 counts that element's sites, in the structure's order.", "The formation energy is relative to double hcp La, hcp Mg, fcc Pt and tetragonal In.", "Our list of phases has no other structure of this formula, so none was compared."], "values": {"formation_energy_eV_per_atom": -1.01, "energy_above_hull_meV_per_atom": 0, "cohesive_energy_eV_per_atom": 4.86, "band_gap_eV": 0.0, "states_at_fermi_level_per_eV_per_atom": 0.67, "unenhanced_sommerfeld_coefficient_mJ_per_K2_per_mol_of_atoms": 1.58, "density_g_per_cm3": 9.06, "volume_Å3_per_atom": 23.73, "magnetic_order": "none", "formation_energy_with_spin_orbit_eV_per_atom": -0.991, "band_gap_with_spin_orbit_eV": 0.0, "states_at_fermi_level_with_spin_orbit_per_eV_per_atom": 0.7, "dimensions_of_bonding": 3, "is_polar": true, "nearest_neighbours_Å": {"Mg–Pt": 2.73, "Pt–In": 2.83, "La–Pt": 3.11}, "neighbours": {"La1": "5 Pt (1 at 3.12 and 4 at 3.13 Å), 2 In at 3.37 Å, 4 Mg at 3.49 Å and 4 La (2 at 3.95 and 2 at 4.04 Å)", "La2": "5 Pt (4 at 3.11 and 1 at 3.24 Å), 4 Mg (2 at 3.41 and 2 at 3.48 Å), 2 In at 3.46 Å and 4 La (1 at 3.95, 2 at 4.01 and 1 at 4.04 Å)", "Mg": "4 Pt (2 at 2.73 and 2 at 2.99 Å), 1 Mg at 3.13 Å, 1 In at 3.13 Å and 6 La (2 at 3.41, 2 at 3.48 and 2 at 3.49 Å)", "Pt1": "4 Mg at 2.73 Å, 2 In at 2.83 Å and 3 La (1 at 3.12 and 2 at 3.24 Å)", "Pt2": "2 Mg at 2.99 Å, 1 In at 3.05 Å and 6 La (4 at 3.11 and 2 at 3.13 Å)", "In": "4 Pt (2 at 2.83 and 2 at 3.05 Å), 2 Mg at 3.13 Å and 6 La (2 at 3.37 and 4 at 3.46 Å)"}, "lowest_mixture_of_other_formulas": [{"formula": "LaMgPt", "space_group": "P-62m", "share_of_atoms": 0.667, "formation_energy_eV_per_atom": -0.959, "structure_is_by_analogy": true}, {"formula": "LaPtIn", "space_group": "P-62m", "share_of_atoms": 0.333, "formation_energy_eV_per_atom": -1.104, "structure_is_from": "the Materials Project"}], "energy_above_that_mixture_meV_per_atom": -3}, "structure": {"cell": {"a": 4.179, "b": 13.321, "c": 7.673}, "sites": [["La", "2a", 0, 0, 0], ["La", "4d", 0, 0.2061, 0.3706], ["Mg", "4e", 0.5, 0.1175, 0.6984], ["Pt", "2a", 0, 0, 0.5939], ["Pt", "4e", 0.5, 0.169, 0.0776], ["In", "2b", 0.5, 0, 0.345]], "relaxed_in": "r²SCAN", "before_relaxation": {"source": "a guess, made by putting other elements into another crystal's structure, and relaxing or resizing it with learned potentials", "space_group": "Amm2", "cell": {"a": 4.175, "b": 13.262, "c": 7.712}, "sites": [["La", "2a", 0, 0, 0], ["La", "4d", 0, 0.2046, 0.3686], ["Mg", "4e", 0.5, 0.1184, 0.6985], ["Pt", "2a", 0, 0, 0.5951], ["Pt", "4e", 0.5, 0.1715, 0.0708], ["In", "2b", 0.5, 0, 0.344]]}}, "notes_on_the_results": {"notes": ["The relaxed crystal is itself among the listed phases, one built by analogy with a form of Ce₃Mg₂Au₃In.", "No lower state came from starting with parallel or opposed spins."]}, "run_times": {"relaxation_and_ground_state": ["The learned potential PET-MAD, first guess at the structure, which DFT may not use (9 atoms): 13 s on 4 vCPUs (AMD EPYC).", "Our DFT code, r²SCAN single point, 8 runs (9 atoms): from 12 s (144 k-points, light settings) to 36 s (144 k-points, spin-polarised, light settings) on 4 vCPUs (AMD EPYC), summing to 3.4 min.", "Our DFT code, r²SCAN single point, 4 runs (18 atoms, 72 k-points, spin-polarised, light settings): 17 to 22 s each on 16 vCPUs (AMD EPYC), summing to 77 s.", "Our DFT code, r²SCAN relaxation (9 atoms, 180 k-points, 5 steps): 19 s on 16 vCPUs (AMD EPYC).", "Our DFT code, r²SCAN single point with band energies (9 atoms, 210 k-points, bands at 197 k-points): 21 s on 16 vCPUs (AMD EPYC).", "Our DFT code, r²SCAN single point with density of states (9 atoms, 96 k-points, 768-point k-mesh for the density of states): 14 s on 16 vCPUs (AMD EPYC).", "Our DFT code, r²SCAN+SOC single point with density of states (9 atoms, 96 k-points, 768-point k-mesh for the density of states): 40 s on 16 vCPUs (AMD EPYC).", "Together these used 60 vCPU-minutes."]}}